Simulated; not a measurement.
{"formula": "GdRuRhGe2", "space_group": "I-4m2", "property": "band gap", "method": {"name": "HSE06, without phonons or spin–orbit coupling", "program": "dft", "known_error": "In our tests HSE06 closed several narrow gaps, of up to 0.3 eV, and an optical one of 0.75 eV. A zero can also be false where the real crystal has a lower symmetry."}, "notes": ["The remaining notes are on the crystal's structure and ground state.", "r²SCAN can choose the wrong magnetic order in a metal."], "values": {"band_gap_eV": 0.0}, "structure": {"cell": {"a": 4.186, "c": 10.102}, "sites": [["Gd", "2a", 0, 0, 0], ["Ru", "2c", 0, 0.5, 0.25], ["Rh", "2d", 0, 0.5, 0.75], ["Ge", "4e", 0, 0, 0.3725]], "relaxed_in": "r²SCAN", "starting_structure": "a calculated one from the Open Quantum Materials Database"}, "ground_state": {"method": "r²SCAN", "program": "dft", "energy_above_hull_meV_per_atom": 0, "band_gap_eV": 0.0, "magnetic_order": "ferromagnetic"}, "notes_on_the_results": {"notes": ["Neither spin has a gap at the Fermi level in HSE06."]}, "run_times": {"this_property": ["HSE06 single point with band energies, 2 runs (5 atoms, 243 k-points, bands at 9 k-points, spin-polarised): 57 to 82 s each on 16 vCPUs (Intel Xeon).", "PBEsol+U single point, 2 runs (5 atoms, 32 k-points, spin-polarised): 6 to 7 s each on 4 vCPUs (Intel Xeon).", "PBEsol+U search for the lowest filling of the orbitals (5 atoms, 32 k-points, spin-polarised, light settings): 7 s on 4 vCPUs (Intel Xeon).", "Together these used 38 vCPU-minutes."]}}